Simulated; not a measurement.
{"formula": "Ni5Si2", "space_group": "C2/c", "property": "orbital make-up of the electronic states", "method": {"name": "r²SCAN, with Löwdin's projections of the states", "program": "our DFT code", "known_error": "In our tests on 61 crystals, our DFT code and VASP agreed within 0.05 eV on a centre and 1 point on a share nine times in ten, but another choice of orbitals often changes a share by 10 to 60% of itself, and typically moves a centre by 0.1 eV, or by 0.3 for an early metal's d and 0.7 for a metal's p."}, "notes": ["Our DFT code projects the states on free atoms' orbitals, made orthogonal by Löwdin's method, and our own script averages over energy, so counts and shares are approximate.", "A shell's centre is the mean energy of the middle 80% of its filled states, over all its element's atoms, and its marks are the means around their 10% and 90% points. Its count includes its share of the bonds, so a formally empty shell has one too.", "Energies are from the Fermi level, and states are counted down to −12 eV, or −17 for Si 3p. A shell may have gaps between its marks, so its centre is a mean and needn't be a level. Weight in a distant band can pull a mark far out, and the centre too.", "Densities of states are of both spins, and are converged to about 5%, except beside narrow peaks and in dips. Those at the Fermi level are averaged over about 0.1 eV, so beside a steep edge they take in its tail.", "The rest of the states lies in shells that aren't named, such as most elements' outer s, or in no orbital, as between the atoms. Most metals' empty p shells aren't projected on, so their neighbours' counts and shares take in part of that weight."], "structure": {"cell": {"a": 11.583, "b": 4.108, "c": 6.47, "beta": 97.43}, "sites": [["Ni", "4e", 0, 0.2098, 0.25], ["Ni", "8f", 0.1081, 0.3129, 0.9379], ["Ni", "8f", 0.212, 0.1745, 0.3139], ["Si", "8f", 0.0989, 0.196, 0.592]], "relaxed_in": "r²SCAN", "starting_structure": "a calculated one from the Alexandria database"}, "values": {"filled_shells": {"Ni 3d": {"electrons_per_atom": 8.9, "centre_eV": -2.21, "lower_mark_eV": -4.3, "upper_mark_eV": -0.8}, "Si 3p": {"electrons_per_atom": 3.1, "centre_eV": -4.98, "lower_mark_eV": -7.6, "upper_mark_eV": -1.9}}, "states_at_the_fermi_level_per_eV_per_atom": 0.48, "mean_states_per_eV_per_atom_in_ranges_from_the_fermi_level": {"−1.5 to 0 eV": 1.42, "−0.3 to 0 eV": 0.53, "0 to 0.3 eV": 0.46, "0 to 1.5 eV": 0.37}, "shares_at_the_fermi_level_percent": {"Ni 3d": 75, "Si 3p": 14, "the rest": 11}, "states_at_the_fermi_level_per_eV_per_atom_of_its_element": {"Ni 3d": 0.5, "Si 3p": 0.24}}, "ground_state": {"method": "r²SCAN", "program": "our DFT code", "energy_above_hull_meV_per_atom": 84, "magnetic_order": "none"}, "notes_on_the_results": {"notes": ["Within 1.5 eV of the Fermi level the density of states, per eV and atom and averaged over about 0.1 eV, is highest (2.36) at the lower end of that range. Within 1.5 eV of the Fermi level it is lowest (0.28) at the upper end of that range.", "The remaining notes are on the crystal's structure and ground state.", "Another structure of this formula, one built by analogy with a form of Ni₅Ge₂, in space group P6_3cm, lies 79 meV per atom below the crystal."]}, "run_times": {"this_property": ["Our DFT code, r²SCAN single point with density of states (14 atoms, 486 k-points, 2,890-point k-mesh for the density of states): 2.7 min on 16 vCPUs (Intel Xeon)."]}}